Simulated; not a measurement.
{"formula": "ScRuIrGa", "space_group": "F-43m", "property": "Mössbauer parameters", "of": {"nucleus": "99Ru"}, "method": {"name": "r²SCAN", "program": "dft", "known_error": "In our tests its isomer shifts missed 11 measured ones by 0.06 mm/s on average, of a range of 1.9."}, "notes": ["The parameters are for atoms at rest. Velocities are for the γ ray of 89.4 keV.", "The isomer shift is against Ru metal, from the density at the nucleus by a straight line that is fitted to the measured shifts of 11 sites. Four of those are complex ions, which we calculated in salts of our own choice.", "The values leave out spin–orbit coupling."], "structure": {"cell": {"a": 6.203}, "sites": [["Sc", "4a", 0, 0, 0], ["Ru", "4c", 0.25, 0.25, 0.25], ["Ir", "4d", 0.75, 0.75, 0.75], ["Ga", "4b", 0.5, 0.5, 0.5]], "relaxed_in": "r²SCAN", "starting_structure": "a calculated one from the Alexandria database"}, "values": {"sites": {"Ru": {"isomer_shift_mm_per_s": -0.55, "quadrupole_coupling_mm_per_s": 0}}}, "ground_state": {"method": "r²SCAN", "program": "dft", "energy_above_hull_meV_per_atom": 33, "magnetic_order": "none"}, "notes_on_the_results": {"notes": ["By Löwdin's projections, Ru's d orbitals hold 7.56 electrons. These counts move charge from anions to cations, so they compare only between sites with like neighbours, and to about 0.03 electron."]}, "run_times": {"this_property": ["r²SCAN single point with electric field gradients, 2 runs (4 atoms): 23 s (19×19×19 k-mesh) and 35 s (26×26×26 k-mesh) on 4 vCPUs.", "r²SCAN single point (4 atoms, 15×15×15 k-mesh): 17 s on 4 vCPUs (Intel Xeon).", "Together these used 5.0 vCPU-minutes."]}}